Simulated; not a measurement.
{"formula": "YMo6Se8", "space_group": "R-3", "property": "electron–phonon coupling and superconductivity", "method": {"name": "An attempt at harmonic phonons and their coupling to the electrons by linear response in r²SCAN, without spin–orbit coupling, and then at the isotropic Eliashberg equations, with an assumed μ* of 0.13, the conventional value (arXiv:cond-mat/9604124), which we take at the phonons' root mean square energy", "program": "dft"}, "notes": ["The DFT code relaxed the crystal again in r²SCAN, where its volume is the same. Linear response gave its harmonic phonons and their coupling to the electrons, on a mesh that stands for a supercell 12 Å wide. The electrons' smearing of 0.4 eV, with which the phonons were calculated, can hide a weak charge-density wave. For the sums over the Fermi surface, the phonons and their coupling were interpolated onto a much denser mesh."], "caution": "Some of these results are doubtful; see the notes after them.", "structure": {"cell": {"a": 9.517, "c": 11.817}, "sites": [["Y", "3a", 0, 0, 0], ["Mo", "18f", 0.0172, 0.1692, 0.4063], ["Se", "6c", 0, 0, 0.2369], ["Se", "18f", 0.005, 0.6267, 0.7486]], "relaxed_in": "r²SCAN", "starting_structure": "a calculated one from the Materials Project"}, "values": {"electron_phonon_coupling_lambda": null, "superconducting_temperature_K": null}, "ground_state": {"method": "r²SCAN", "program": "dft", "energy_above_hull_meV_per_atom": 13, "magnetic_order": "none"}, "notes_on_the_results": {"notes": ["No value is given. It is a semimetal or a poor metal, with a plasma energy of 1.3 eV in r²SCAN, whose few carriers depend too much on the functional and the mesh.", "The run's numbers follow all the same. They may be far off.", "Coupling: λ = 0.88, with 0.50 states per eV per atom at r²SCAN's Fermi level. The phonons that couple have a logarithmic mean of 14.3 meV and a root mean square of 18.6 meV, so λ⟨ω²⟩ = 304 meV². That product goes inversely as the mass of the atoms that move, so it weighs light atoms most, and compares the strength of scattering only between crystals of like masses. The highest phonon is 39.9 meV.", "Phonons under 15.8 meV give half of λ. By wavevector, the 41% of the zone that couples most strongly gives half. The three lowest of the 45 branches give 14%. By the atoms that move, Y gives 0.12, Mo gives 0.24 and Se gives 0.52.", "Transition: the isotropic Eliashberg equations give 7.2 K with an assumed repulsion of μ* = 0.13 at the phonons' root mean square energy, 9.1 K with 0.10 and 5.6 K with 0.16. McMillan's formula gives 7.7 K, and Allen and Dynes's 8.1 K.", "The anisotropic equations, which let the gap vary over the Fermi surface as it can in a clean crystal, and follow the density of states away from the Fermi level, give 7.9 K. At a quarter of that temperature, the middle 90% of the states at the Fermi level have gaps of 1.21 to 1.36 meV, a spread of 11% of their mean.", "The coupling makes the electrons 1 + λ = 1.88 times as heavy, and with that their heat capacity over the temperature is γ = 33.36 mJ/(mol K²) per formula unit. The bands alone give a plasma energy of E = 1.3 eV and a Fermi speed of v = 0.16 × 10⁶ m/s, in the mean over directions. Without defects, the London penetration depth is then ħc√(1 + λ)/E = 212 nm. Mitrović's fit gives a superconducting gap of Δ = 1.17 meV for the isotropic transition, and so a coherence length of ħv/(πΔ(1 + λ)) = 15.3 nm.", "With an eighth of the points on the mesh for the Fermi surface, λ comes out within 1%, and the transition within 0.1 K. The density of states on the mesh for the Fermi surface is 3% below the converged one, so λ is probably about as much too low. The figure that is given for the states at the Fermi level is the converged one, and not the mesh's. The phonons' own mesh wasn't refined. At q = (0, 0, 1.5) and q = (0.5, 0, 0.5) in the reciprocal axes of the cell that is given, where a distortion would double the primitive cell, the phonons are merely interpolated, so an instability there could be missed.", "The Fermi level lies on a narrow peak, where the density of states is 41% above its mean over about 0.2 eV either way. The smeared phonons don't feel that peak, and scattering would wash it out, so λ may be too high.", "The remaining notes are on the crystal's structure and ground state.", "The ground state's Fermi level lies about 0.2 eV below a gap of about 0.9 eV, with 1 hole between them for every 15 atoms."], "on_the_method": {"known_error": "In our tests on 39 superconductors it gave 0.3 to 5.5 times the measured transition temperature, and typically 1.3 times, on 20 its λ was typically 1.5 times the value inferred from experiment, and a few metals that hardly superconduct, or don't, got transitions of up to 12 K. Those runs had passed the checks that this one failed."}}, "run_times": {"this_property": ["r²SCAN single point (15 atoms, 32 k-points): 7 s on 4 vCPUs (Intel Xeon).", "r²SCAN single point (15 atoms, 320 k-points): 12 s on 16 vCPUs (Intel Xeon).", "r²SCAN relaxation (15 atoms, 128 k-points, 2 steps): 8 s on 16 vCPUs (Intel Xeon).", "r²SCAN DFPT electron–phonon coupling with its ground state, Boltzmann resistivity and Eliashberg equations (15 atoms, 108 k-points, 4-point q-mesh, 2,048-point fine k- and q-mesh): 44 min on 60 vCPUs (Intel Xeon).", "Together these used 44 vCPU-hours."]}}